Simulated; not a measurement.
{"formula": "In(OH)3", "space_group": "R-3", "property": "relaxed structure and ground state", "method": {"name": "vdW-DF2", "program": "VASP 6.6.1", "in_general": "The crystal is relaxed with density functional theory in VASP, a plane-wave PAW code, using vdW-DF2, a nonlocal van der Waals functional, with spin. DFT starts from a learned potential's guess (PET-MAD or PET-OMat) where that lies near the starting structure, and from the starting structure too where the guess goes far. A few collinear magnetic orders are tried wherever a moment survives, and the relaxation keeps the starting symmetry unless such an order lowers it. All this is at 0 K, for perfectly ordered crystals, without zero-point energy, spin–orbit coupling or a Hubbard U. VASP gives the energies, forces and stresses, and our own optimiser moves the atoms and the cell, with the stress corrected for the finite cutoff.", "caveats": ["The real crystal is cubic, with each H in one of two places at random. This is an ordered model of it."]}, "structure": {"cell": {"a": 11.668, "c": 7.054}, "sites": [["In", "3a", 0, 0, 0], ["In", "9e", 0.5, 0, 0], ["O", "18f", 0.0082, 0.1629, 0.1758], ["O", "18f", 0.0526, 0.2726, 0.6023], ["H", "18f", 0.0205, 0.5973, 0.6533], ["H", "18f", 0.0697, 0.8799, 0.7392]], "relaxed_in": "vdW-DF2", "starting_structure": "a calculated one from the Materials Project", "before_relaxation": {"space_group": "R-3", "cell": {"a": 11.299, "c": 6.842}, "sites": [["In", "3a", 0, 0, 0], ["In", "9e", 0.5, 0, 0], ["O", "18f", 0.0059, 0.1628, 0.1761], ["O", "18f", 0.0541, 0.2744, 0.6059], ["H", "18f", 0.0256, 0.6002, 0.6485], ["H", "18f", 0.0758, 0.8808, 0.7379]]}}, "values": {"volume_Å3_per_atom": 9.9, "density_g_per_cm3": 3.97, "formation_energy_eV_per_atom": -1.273, "band_gap_eV": 2.48, "least_direct_gap_eV": 2.53, "magnetic_order": "none"}, "notes_on_the_results": {"notes": ["Relaxed In(OH)₃: space group R-3, 28 atoms in the primitive cell, 9.90 Å³ per atom, 3.97 g/cm³", "Neighbours: In1 has 6 O at 2.23 Å [InO₆ octahedron]. In2 has 6 O (4 at 2.22 and 2 at 2.26 Å) [InO₆ octahedron, angles 87 to 93°]. O1 has 1 H at 0.99 Å and 2 In at 2.22 and 2.23 Å (In–O–In 135°). O2 has 1 H at 0.99 Å and 2 In at 2.22 and 2.26 Å (In–O–In 133°). H1 has 1 O at 0.99 Å, and faces 1 O at 1.97 Å (O–H···O 177°). H2 has 1 O at 0.99 Å, and faces 1 O at 1.80 Å (O–H···O 173°).", "Formation energy: −1.273 eV per atom, from tetragonal In (space group I4/mmm), O₂ molecules and H₂ molecules.", "Magnetism: no moments survive from a start with parallel spins.", "Band gap (vdW-DF2): 2.48 eV, indirect, from the zone-boundary point k = (0, 1, 0.5) to Γ. The least direct gap is 2.53 eV, at Γ. Here k is in the reciprocal axes of the conventional cell."]}, "run_times": {"this_calculation": ["The learned potential PET-MAD, first guess at the structure, which DFT may not use (28 atoms): 15 s on 4 vCPUs (AMD EPYC).", "VASP, vdW-DF2 single point, 2 runs (28 atoms): 87 s (3×3×3 k-mesh, spin-polarised, light settings) and 2.4 min (80 k-points) on 32 vCPUs (AMD EPYC).", "The learned potential PET-OMat, finite-difference Hessian to precondition DFT's relaxation (28 atoms): 11 s on 4 vCPUs (Intel Xeon).", "VASP, vdW-DF2 relaxation (28 atoms, 3×3×3 k-mesh, 5 steps): 4.5 min on 32 vCPUs (AMD EPYC).", "VASP, vdW-DF2 single point with band energies (28 atoms, 32 k-points, bands at 47 k-points): 3.1 min on 32 vCPUs (AMD EPYC).", "Together these used 6.2 vCPU-hours."]}}